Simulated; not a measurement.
{"formula": "Ag4GeO5", "space_group": "I4", "property": "Bader charges", "method": {"name": "r²SCAN, with Bader's analysis of the density", "program": "our DFT code", "known_error": "In our tests on over 100 crystals, our DFT code's and VASP's mean charges of an element differed by 0.01 e in the median, and by about 0.3 e at most, in perchlorates, where our DFT code's match a calculation with all the electrons."}, "notes": ["Sites are numbered by element in the order of the structure's list, and are given only where an element's atoms differ by 0.05 e or more.", "A Bader charge is not an oxidation state: in a salt it's usually smaller, and in an alloy it also counts how the atoms share the space.", "Our own script averages the atoms' charges, and gives any maximum of the density on a bond between two like atoms of a non-metal or metalloid to those atoms.", "The remaining notes are on the crystal's structure and ground state.", "r²SCAN puts Cu's and Ag's filled d levels too high, so such a compound's gap is typically 0.8 to 1.5 eV too narrow, and can close."], "values": {"mean_charges_e": {"Ag": 0.79, "Ge": 2.42, "O": -1.11}, "charges_of_unlike_sites_e": {"O1": -1.18, "O2": -1.09}, "mean_basin_volumes_Å3": {"Ag": 16.1, "Ge": 7.3, "O": 11.6}}, "structure": {"cell": {"a": 6.914, "c": 5.426}, "sites": [["Ag", "8c", 0.0944, 0.3121, 0], ["Ge", "2a", 0, 0, 0.435], ["O", "2a", 0, 0, 0.0993], ["O", "8c", 0.0887, 0.2474, 0.5086]], "relaxed_in": "r²SCAN", "starting_structure": "a calculated one from the Alexandria database"}, "ground_state": {"method": "r²SCAN", "program": "our DFT code", "energy_above_hull_meV_per_atom": 80, "magnetic_order": "none"}, "run_times": {"this_property": ["Our DFT code, r²SCAN single point with Bader charges (10 atoms, 7×7×7 k-mesh): 20 s on 4 vCPUs (Intel Xeon)."]}}